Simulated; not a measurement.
{"formula": "In2Ti2O7", "space_group": "C2/m", "property": "point defect", "of": {"defect": "In vacancy"}, "method": {"name": "r²SCAN supercell at one k-point, searched from several starting structures in PBEsol, corrected for its size, and set against HSE06's band edges", "program": "VASP 6.6.1, with our DFT code for the band edges and the permittivity, and pydefect 0.10.1 for the correction", "known_error": "This sort of defect wasn't checked systematically, but donors' levels deeper than 0.1 eV were 0.4 eV from measured ones on average, and anion vacancies' 0.6 eV, and localised holes were up to 0.8 eV too deep; formation energies were 0.5 eV off for Schottky and Frenkel pairs, nearly all in halides, and a like calculation of neutral oxygen vacancies was 0.8 eV off."}, "notes": ["Charges from +3 to −3 were calculated, in a supercell of 66 atoms whose images lie 10.4 Å apart. There, at one mean-value k-point, away from Γ, VASP relaxed 57 defect structures with PBEsol, and then, with r²SCAN, the best at each charge that the defect held. A relaxation stops, often at its first step in the second functional, once it is predicted to gain under 4 meV more in the first or 8 meV in the second, and that gain is counted. One that runs out of steps may have up to 50 meV left. The size correction (after Kumagai and Oba) uses a static permittivity of 10.6 to 18.1 by axis.", "The remaining notes are on the crystal's structure and ground state.", "In a wide-gap oxide of Ti, V, Nb, Ta, Mo or W, the gap in r²SCAN is typically 0 to 15% below the measured edge of absorption, by our tests."], "caution": "Some of these results are doubtful; see the notes after them.", "values": {"host_band_gap_eV": 4.86, "stable_charges": null, "transition_levels": [{"charges": "+3/+2", "above_valence_band_eV": 0.09, "below_conduction_band_eV": 4.77}, {"charges": "+2/+1", "above_valence_band_eV": 1.2, "below_conduction_band_eV": 3.66}, {"charges": "+1/0", "above_valence_band_eV": 1.66, "below_conduction_band_eV": 3.2}, {"charges": "0/-1", "above_valence_band_eV": null, "below_conduction_band_eV": null}, {"charges": "-1/-2", "above_valence_band_eV": null, "below_conduction_band_eV": null}, {"charges": "-2/-3", "above_valence_band_eV": 1.86, "below_conduction_band_eV": 3.0, "kind": "hole localised at the defect"}], "formation_energy_with_fermi_level_at_valence_band_top_eV": {"+3": 2.94, "+2": 3.03, "+1": 4.23, "0": 5.89, "-1": null, "-2": 9.46, "-3": 11.33}, "formation_energy_with_fermi_level_in_mid_gap_eV": 4.03, "growth_for_these_energies": {"favours_the_defect": "most", "chemical_potentials_from_elements_at_0_K_eV": {"In": -2.98}, "in_equilibrium_with": ["the phases into which the crystal would decompose, in its place", "O₂ gas at 1000 K and 1 bar", "solid In₂O₃ from the Materials Project"]}, "opposite_growth": {"chemical_potentials_from_elements_at_0_K_eV": {"In": -0.03}, "in_equilibrium_with": ["the phases into which the crystal would decompose, in its place", "solid In₂O₃ from the Materials Project", "solid InO from Alexandria"], "adds_to_formation_energy_eV": 2.95}, "unpaired_electrons": {"+3": 0, "+2": 1, "+1": 0, "0": 1, "-1": 0, "-2": 1, "-3": 0}}, "structure": {"cell": {"a": 6.493, "b": 9.064, "c": 5.208, "beta": 100.72}, "sites": [["In", "4g", 0, 0.3117, 0], ["Ti", "4i", 0.2501, 0, 0.3994], ["O", "2c", 0, 0, 0.5], ["O", "4i", 0.429, 0, 0.7271], ["O", "8j", 0.2322, 0.1699, 0.2062]], "relaxed_in": "r²SCAN", "starting_structure": "a calculated one, made by putting other elements into a structure from the Materials Project or the Crystallography Open Database and relaxing it with the learned potential PET-OMat"}, "ground_state": {"method": "r²SCAN", "program": "our DFT code", "energy_above_hull_meV_per_atom": 33, "magnetic_order": "none"}, "notes_on_the_results": {"notes": ["Aligned by the mean electrostatic potential, HSE06's valence-band top lies 0.67 eV below r²SCAN's, and its conduction-band bottom 0.39 eV above r²SCAN's, whose gap is 3.80 eV with the supercell's settings. Unless it is said below, a deep level stays put while those edges move, so its depth changes by that edge's shift.", "At the level (−2/−3) the hole is localised on a single O (one with 1 In and 1 Ti neighbours). Its energy is taken from the orbital that it empties, in the distorted cell with that orbital filled, since r²SCAN would spread it out, and moves with the valence-band top from r²SCAN to HSE06.", "At a charge of −3, its 6 nearest O (at first 2.12 to 2.21 Å away) move by 0.1 to 0.4 Å outwards. At a charge of 0, with one unpaired electron and 89% of the atoms' spin on two O, one O atom nearby moves 1.4 Å, and then has 1 O at 1.34 Å, while one other O atom moves 1.3 Å. At a charge of +1, one O atom nearby moves 2.4 Å, into the empty site, and then has 2 O at 1.43 to 1.47 Å. At a charge of +2, with one unpaired electron and 65% of the atoms' spin on two O, one O atom nearby moves 2.7 Å, into the empty site, and then has 2 O at 1.35 to 1.40 Å. At a charge of +3, one O atom nearby moves 1.3 Å towards the site, and then has 2 O at 1.34 to 1.54 Å, while 3 other O atoms move 0.7 to 1.2 Å towards the site, and 4 atoms have between them formed 3 O–O bonds of 1.34 to 1.57 Å. At a charge of −2 the defect has the localised hole. 67% of its orbital is on one O, with 16% on another O nearby. The first O's bond to Ti, of 1.74 Å, lengthens by 0.14 Å, and its bond to In, of 2.06 Å, lengthens by 0.07 Å. Farther out, one O at 2.73 Å moves most, by 0.36 Å inwards.", "At a charge of −1 it or the atoms near it can rearrange, but the best such structure that was found misses being stable by 0.42 eV where it comes nearest: one O atom nearby moves 1.0 Å, and then has 1 O at 1.49 Å, while one other O atom moves 0.5 Å away from the site.", "These energies put the crystal 33 meV per atom above its competing phases of other formulas, so it is taken as level with them, which narrows the chemical potentials' range or fixes them.", "The following capture's numbers are only for information, and aren't settled, since the energy of one of its two charges isn't. At a charge of 0 the defect can capture an electron from the conduction-band bottom, which frees 2.66 eV. The atoms then rearrange, by 13.2 amu^½ Å in mass-weighted distance, and give 1.38 eV to phonons, so the emission peaks at 1.27 eV. Of that relaxation, 0.38 eV is the correction for the cell's size, mostly for the ions' polarisation beyond it. The motion and its forces are only those within the cell. An atom moves by 1.5 Å or more, so that distance is too long if a like site lies nearer. By the forces that set off that motion, the phonons' mean energy is 80 meV, and so the Huang–Rhys factor is 17. That makes the band 0.78 eV wide at half its height in the cold, and 0.82 eV at 300 K. The two states' parabolas cross 0.29 eV up, which is the classical barrier to capture without light. Any error in HSE06's gap passes into these energies. This capture is at the level (0/−1), 2.21 eV above the valence-band top and 2.66 eV below the conduction-band bottom. That isn't among the levels above, since the state at a charge of −1 misses being stable by 0.42 eV where it comes nearest. In that state, one O atom nearby moves 1.0 Å, and then has 1 O at 1.49 Å, while one other O atom moves 0.5 Å away from the site.", "At a charge of −1 or above, the vacancy's holes can bond the anions around it in many ways. So further starting structures brought those anions together, or moved one towards the empty site. The most promising new structures, if any, were also relaxed in r²SCAN, and count where it finds them clearly lower. A still lower one isn't ruled out. That near the valence-band top, and at so high a charge, (+3/+2) may not lie in the gap at all, given the error of the correction for the cell's size.", "The closed shell at a charge of −1 came out unstable beside a stable open one, from whose structure it wasn't started. So a lower form or spin of it may have been missed, and its energy and levels aren't settled. With the Fermi level at the valence-band top, Ti on In's site and a distant vacancy of Ti together cost 4.1 eV less, so there this vacancy may turn into such a pair. By this method a hole also traps itself in the perfect crystal, by 0.47 eV, so no more than the rest of its depth binds it to the defect.", "These numbers aren't settled, and are only for information. The charges that came out stable are +3, +2, +1, 0, −2 and −3. With the Fermi level at the valence-band top, the formation energy came out at 8.09 eV at a charge of −1. Counted from the valence-band top, the runs put the level (0/−2) at 1.79 eV.", "O₂ is taken as no richer than at 1000 K and 1 bar, and all else is at 0 K. With the Fermi level less than 1.09 eV below the conduction-band bottom its energy is below zero, so it would form until it had pushed the Fermi level back.", "The size correction reaches 2.3 eV, so the energy at a charge of −3 is less sure. The level (+3/+2) lies inside r²SCAN's own valence band, and would leave the gap if it moved with that edge to HSE06's. By this method, the last hole at a charge of +3 is bound hardly more deeply, if at all, than one that traps itself in the perfect crystal, which gains 0.47 eV with its self-interaction avoided. So it may belong or pass to the host, and that charge may not be stable. Only the nearest neighbours are listed, so longer bonds may be left out. In such a compound of Ti, HSE06's gap may be too wide as well as too narrow, and the levels' depths err with it. The edges' error also passes into the formation energies of charged states, and of those with a shallow or localised carrier."]}, "run_times": {"this_property": ["Our DFT code, r²SCAN single point (11 atoms, 64 k-points): 7 s on 4 vCPUs (AMD EPYC).", "Our DFT code, HSE06 single point with band energies (11 atoms, 36 k-points, bands at 5 k-points): 35 s on 16 vCPUs (AMD EPYC).", "Our DFT code, r²SCAN single point with band energies (11 atoms, 144 k-points, bands at 4 k-points): 9 s on 4 vCPUs (AMD EPYC).", "Our DFT code, r²SCAN DFPT Γ-point phonons, permittivity and Born charges with their ground state (11 atoms, 64 k-points, further k-points of its own for the field's response): 20 s on 16 vCPUs (AMD EPYC).", "pydefect, finite-size charge corrections, 71 runs: 2 to 6 s each on 4 vCPUs, summing to 3.0 min.", "Its runs, timed or not, include those on the perfect crystal, and any on an element, but not those behind its hull of competing phases."]}}